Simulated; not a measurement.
{"formula": "Sr3In3Ga8", "space_group": "Immm", "property": "orbital make-up of the electronic states", "method": {"name": "r²SCAN, with Löwdin's projections of the states", "program": "our DFT code", "known_error": "In our tests on 61 crystals, our DFT code and VASP agreed within 0.05 eV on a centre and 1 point on a share nine times in ten, but another choice of orbitals often changes a share by 10 to 60% of itself, and typically moves a centre by 0.1 eV, or by 0.3 for an early metal's d and 0.7 for a metal's p."}, "notes": ["Our DFT code projects the states on free atoms' orbitals, made orthogonal by Löwdin's method, and our own script averages over energy, so counts and shares are approximate.", "A shell's centre is the mean energy of the middle 80% of its filled states, over all its element's atoms, and its marks are the means around their 10% and 90% points. Its count includes its share of the bonds, so a formally empty shell has one too.", "Energies are from the Fermi level, and states are counted down to −17 eV. A shell may have gaps between its marks, so its centre is a mean and needn't be a level. Weight in a distant band can pull a mark far out, and the centre too.", "Densities of states are of both spins, and are converged to about 5%, except beside narrow peaks and in dips. Those at the Fermi level are averaged over about 0.1 eV, so beside a steep edge they take in its tail.", "The rest of the states lies in shells that aren't named, such as most elements' outer s, or in no orbital, as between the atoms. Most metals' empty p shells aren't projected on, so their neighbours' counts and shares take in part of that weight.", "The empty d shell of Sr is projected on for the shares, and not for the counts.", "The d shell of Sr is wide enough to take in part of the neighbours' states, so its weight at the Fermi level can be too high.", "These states are calculated without spin–orbit coupling, which would split In 5p."], "structure": {"cell": {"a": 4.474, "b": 10.234, "c": 14.116}, "sites": [["Sr", "2a", 0, 0, 0], ["Sr", "4i", 0, 0, 0.3117], ["In", "2d", 0.5, 0, 0.5], ["In", "4h", 0, 0.2182, 0.5], ["Ga", "8l", 0, 0.2659, 0.1604], ["Ga", "8l", 0, 0.3731, 0.3351]], "relaxed_in": "r²SCAN", "starting_structure": "a calculated one from the Alexandria database"}, "values": {"filled_shells": {"In 5s": {"electrons_per_atom": 1.2, "centre_eV": -5.12, "lower_mark_eV": -8.6, "upper_mark_eV": -1.0}, "In 5p": {"electrons_per_atom": 2.0, "centre_eV": -3.13, "lower_mark_eV": -7.7, "upper_mark_eV": -0.6}, "Ga 4s": {"electrons_per_atom": 1.2, "centre_eV": -6.31, "lower_mark_eV": -9.4, "upper_mark_eV": -2.0}, "Ga 4p": {"electrons_per_atom": 2.3, "centre_eV": -3.16, "lower_mark_eV": -7.7, "upper_mark_eV": -0.7}}, "states_at_the_fermi_level_per_eV_per_atom": 0.31, "mean_states_per_eV_per_atom_in_ranges_from_the_fermi_level": {"−1.5 to 0 eV": 0.37, "−0.3 to 0 eV": 0.36, "0 to 0.3 eV": 0.31, "0 to 1.5 eV": 0.36}, "shares_at_the_fermi_level_percent": {"Ga 4p": 42, "Sr 4d": 20, "In 5p": 17, "Ga 4s": 10, "In 5s": 8, "the rest": 3}, "states_at_the_fermi_level_per_eV_per_atom_of_its_element": {"Sr 4d": 0.28, "In 5s": 0.11, "In 5p": 0.25, "Ga 4s": 0.052, "Ga 4p": 0.23}}, "ground_state": {"method": "r²SCAN", "program": "our DFT code", "energy_above_hull_meV_per_atom": 61, "magnetic_order": "none"}, "notes_on_the_results": {"notes": ["Within 1.5 eV of the Fermi level the density of states, per eV and atom and averaged over about 0.1 eV, is highest (0.53) at the upper end of that range. Within 1.5 eV of the Fermi level it is lowest (0.30) at +0.65 eV."]}, "run_times": {"this_property": ["Our DFT code, r²SCAN single point with density of states, 2 runs (14 atoms, 9×9×9 k-mesh, 16×16×16 k-mesh for the density of states): 2.6 to 2.9 min each on 16 vCPUs (AMD EPYC).", "Of these, the runs added for the analysis of the shells (methods run: r²SCAN) used 46 vCPU-minutes.", "Of these, the runs added for the analysis of the Fermi level (methods run: r²SCAN) used 42 vCPU-minutes.", "A calculation may also rest on runs that weren't added for it."]}}